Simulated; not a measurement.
{"formula": "Sr2SnO4", "space_group": "Cmce", "property": "surface energy and band edges", "of": {"face": "(0 0 1)", "termination": "half a plane of O, with O at 1.18 Å beneath it as cut"}, "method": {"name": "r²SCAN on a slab, with HSE06 for the band edges that are marked so", "program": "dft", "known_error": "In our tests on ten faces, ionisation energies were on average 0.4 eV off in HSE06 and 0.8 in r²SCAN, and up to 1.1 and 1.7 too low (MgO), and seven faces' affinities 0.3 and 0.4 eV off on average, and up to 0.9 and 1.2; the surface energy is untested."}, "notes": ["The band edges are the crystal's own, and leave out the face's states in the gap.", "The cut leaves half of one plane on each side, and a face that ends in a whole plane can have very different values.", "The cut breaks 16.7 Sr–O (2.57 to 2.85 Å) and 5.6 Sn–O (2.05 Å) bonds per nm², besides 5.6 Sr–O (3.26 Å) contacts, for the two new faces together.", "The slab is bare and stoichiometric. A learned potential (PET-OMat) chose its cut and starting positions, from which r²SCAN relaxed it, with its middle held. A reconstruction may have been missed.", "The values leave out spin–orbit coupling.", "The remaining notes are on the crystal's structure and ground state.", "The gap in r²SCAN is typically 20 to 30% too narrow, by our tests."], "caution": "Some of these results are doubtful; see the notes after them.", "values": {"surface_energy_J_per_m2": 1.08, "ionisation_energy_eV": 6.35, "electron_affinity_eV": 2.68, "ionisation_energy_hse06_eV": 7.06, "electron_affinity_hse06_eV": 2.45, "gap_at_face_eV": 2.87, "filled_surface_states_above_valence_top_eV": 0.31, "empty_surface_states_below_conduction_bottom_eV": 0.49, "tensile_surface_stress_averaged_over_directions_N_per_m": 0.7, "outer_atoms_move_out_from_slab_middle_A": {"O": -0.39}}, "structure": {"cell": {"a": 5.718, "b": 12.535, "c": 5.807}, "sites": [["Sr", "8f", 0, 0.1469, 0.4873], ["Sn", "4a", 0, 0, 0], ["O", "8e", 0.25, 0.4833, 0.25], ["O", "8f", 0, 0.1628, 0.0468]], "relaxed_in": "r²SCAN", "starting_structure": "a calculated one from the Materials Project", "slab": {"atoms": 42, "thickness_A": 17.4, "surface_cell": {"a": 5.72, "b": 6.89, "gamma": 114.5}}}, "ground_state": {"method": "r²SCAN", "program": "dft", "energy_above_hull_meV_per_atom": 0, "magnetic_order": "none"}, "notes_on_the_results": {"notes": ["The surface stress isn't converged with thickness: a thinner slab gives 0.2 N/m."]}, "run_times": {"this_property": ["The learned potential PET-OMat, screening and relaxations of candidate slabs, 3 runs (at most 128 atoms): from 86 s (1 face) to 6.7 min (13 faces) on 16 vCPUs, summing to 9.8 min.", "r²SCAN relaxation in a fixed cell, 6 runs (9 k-points, cell with vacuum): from 36 s (42 atoms, 3 steps) to 2.6 min (42 atoms, 7 steps) on 16 vCPUs, summing to 8.7 min.", "r²SCAN single point, 9 runs: from 4 s (14 atoms, 4×4×4 k-mesh) to 28 s (28 atoms, 12 k-points, cell with vacuum) on 4 vCPUs (AMD EPYC), summing to 2.2 min.", "r²SCAN single point, 3 runs (42 atoms, cell with vacuum): from 24 s to 70 s (both of those: 12 k-points) on 16 vCPUs, summing to 2.1 min.", "r²SCAN single point with band energies, 3 runs (42 atoms, cell with vacuum): from 84 s (12 k-points, bands at 29 k-points) to 2.6 min (12 k-points, bands at 22 k-points) on 16 vCPUs, summing to 5.5 min.", "r²SCAN single point with band energies (14 atoms, 36 k-points, bands at 1 k-point): 4 s on 4 vCPUs (AMD EPYC).", "HSE06 single point with band energies (14 atoms, 36 k-points, bands at 1 k-point): 21 s on 16 vCPUs (AMD EPYC).", "HSE06 single point, 3 runs (28 atoms, cell with vacuum): from 4.3 min (9 k-points) to 4.7 min (6 k-points) on 16 vCPUs, summing to 14 min.", "Together these used 11 vCPU-hours.", "These runs were for 3 cuts of its faces together."]}}